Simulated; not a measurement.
{"formula": "TaVO4", "space_group": "I4_1md", "property": "vacancy", "of": {"defect": "O vacancy", "site": ["O", "8b", 0, 0.2991, 0.4809], "charge": 0}, "method": {"name": "r²SCAN+U (U = 1 eV on V) supercell, relaxed in a fixed cell", "program": "dft", "known_error": ""}, "notes": ["It is in a ferromagnetic supercell of 96 atoms that repeats every 11.2 Å.", "With a U, the energy of elemental O has a shift that is fitted to measured formation enthalpies.", "In the compound the chemical potential of O is at most its element's, and wherever it is lower, the vacancy costs less by as much.", "Only the neutral defect was calculated, though in a crystal with a gap a charged one may cost less.", "An element's sites are numbered in the order in which the structure lists them.", "The values leave out spin–orbit coupling.", "The remaining notes are on the crystal's structure and ground state.", "In our tests on oxides, the gap in r²SCAN with a U missed measured ones by 0.5 eV on average, and was about as often too wide as too narrow.", "r²SCAN+U can choose the wrong magnetic order, or give one to a crystal that really has none."], "values": {"formation_energy_with_its_atom_put_in_its_element_eV": 6.11, "element_as": "O₂'s fitted energy", "change_of_net_moment_muB": 2.0}, "structure": {"cell": {"a": 6.614, "c": 6.091}, "sites": [["Ta", "4a", 0, 0, 0], ["V", "4a", 0, 0, 0.4883], ["O", "8b", 0, 0.2991, 0.4809], ["O", "8b", 0, 0.3022, 0.9947]], "relaxed_in": "r²SCAN+U (U = 1 eV on V)", "starting_structure": "a calculated one from the Materials Project"}, "ground_state": {"method": "r²SCAN+U", "program": "dft", "energy_above_hull_meV_per_atom": 0, "magnetic_order": "ferromagnetic"}, "notes_on_the_results": {"notes": ["Of the sites that DFT relaxed, the cheapest is O1.", "Relaxing moves the nearest atoms: 1 Ta by 0.26 Å outwards; 2 V by 0.04 Å inwards on average.", "The crystal's gap in r²SCAN+U is 1.26 eV, and the vacancy leaves 4.0 electrons in it, about 0.6 eV above the valence band.", "Taken as a simple anion's, the vacancy frees two electrons. A U can hold them on single atoms, so relaxations were started with them on chosen atoms, and with none chosen. In the lowest, they go mainly to 1 V at 2.0 Å and 1 V at 2.1 Å from the empty site. The moment within those atoms' spheres is 1.7 to 2.1 μB, against 1.5 in the crystal. Every start ended in that state. Other placements may be lower.", "A learned potential (PET-OMat) gave DFT its first guesses. It also pushed the atoms around this vacancy to look for other minima, and the lowest that it reached in that way led DFT to the same energy as another starting structure. Also relaxed: O2, 0.30 eV higher (its largest move is Ta's 0.20 Å and its highest filled level lies about 1.0 eV above the valence band)."]}, "run_times": {"this_property": ["The learned potential PET-OMat, relaxations of a supercell with a vacancy (95 atoms, 2 defect positions): 69 s on 16 vCPUs (AMD EPYC).", "r²SCAN+U relaxation in a fixed cell, 10 runs (2×2×2 k-mesh, spin-polarised): from 1.9 min (96 atoms, 6 steps) to 4.1 min (95 atoms, 15 steps) on 16 vCPUs (AMD EPYC), summing to 30 min.", "r²SCAN+U single point, 2 runs (12 atoms, spin-polarised): 10 s (4×4×4 k-mesh) and 17 s (6×6×6 k-mesh) on 4 vCPUs (AMD EPYC).", "r²SCAN+U single point (95 atoms, 3×3×3 k-mesh, spin-polarised): 2.3 min on 16 vCPUs (AMD EPYC).", "Together these used 9.0 vCPU-hours.", "Its runs, timed or not, include those on the perfect crystal, but not any shared ones behind its element's energy."]}}